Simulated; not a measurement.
{"formula": "Sr3YCrO6", "space_group": "R-3c", "property": "effective masses", "method": {"name": "r²SCAN+U without spin–orbit coupling or phonons, as the bare bands' conductivity masses, averaged over each edge's carriers at 300 K", "program": "The DFT code and BoltzTraP2 26.3.1"}, "notes": ["A carrier's mass is the harmonic mean over directions.", "The distance to the next band is the least at one k-point, among the states within 0.1 eV of the edge.", "The moments are held in their order, which a real crystal may have lost at 300 K. Another order, even of nearly the same energy, can halve or double a heavy mass.", "These masses can depend strongly on the U, and with the same U two codes differed by a quarter in one of our tests. Real carriers in such a crystal may hop as small polarons, which are left out.", "Coordinates of k are in the reciprocal axes of the conventional cell.", "The remaining notes are on the crystal's structure and ground state.", "In our tests on oxides, the gap in r²SCAN with a U missed measured ones by 0.5 eV on average, and was about as often too wide as too narrow.", "r²SCAN+U can choose the wrong magnetic order, or give one to a crystal that really has none."], "caution": "Some of these results are doubtful; see the notes after them.", "structure": {"cell": {"a": 9.762, "c": 11.304}, "sites": [["Sr", "18e", 0.3664, 0, 0.25], ["Y", "6a", 0, 0, 0.25], ["Cr", "6b", 0, 0, 0], ["O", "36f", 0.021, 0.1746, 0.3906]], "relaxed_in": "r²SCAN+U (U = 1 eV on Cr)", "starting_structure": "a guess, made by putting other elements into a known structure and scaling its cell"}, "values": {"electron_mass_mₑ": 2.3, "electron_masses_by_direction_mₑ": {"in the ab plane": 3.2, "along c": 1.5}, "electron_density_of_states_mass_mₑ": 4.4, "effective_density_of_conduction_states_at_300_K_per_cm3": 2.3e+20, "conduction_bottom_at": "zone-boundary point k = (0.5, 0, 0.5)", "distance_to_the_next_conduction_band_of_its_spin_eV": 0.17, "hole_mass_mₑ": 12, "hole_masses_by_direction_mₑ": {"in the ab plane": 12, "along c": 11}, "hole_density_of_states_mass_mₑ": 15, "effective_density_of_valence_states_at_300_K_per_cm3": 1.5e+21, "valence_top_at": "zone-boundary point k = (0, 1, 0.5)", "distance_to_the_next_valence_band_of_its_spin_eV": 0.0}, "ground_state": {"method": "r²SCAN+U", "program": "dft", "energy_above_hull_meV_per_atom": 0, "magnetic_order": "antiferromagnetic"}, "notes_on_the_results": {"notes": ["Two bands of one spin meet at the valence top."], "on_the_method": {"known_error": "We have no test on magnets or on bands as narrow as its holes', whose masses depend strongly on the functional and the U, and whose real carriers often hop as small polarons."}}, "run_times": {"this_property": ["r²SCAN+U single point with band energies, 6 runs (22 atoms, 128 k-points, spin-polarised): from 19 s (bands at 1 k-point) to 68 s (bands at 320 k-points) on 16 vCPUs (AMD EPYC), summing to 4.8 min.", "BoltzTraP2, band interpolation and Boltzmann transport (22 atoms, 14 bands, 529 irreducible k-points): 10 s on 4 vCPUs (AMD EPYC).", "Together these used 77 vCPU-minutes."]}}